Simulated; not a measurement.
{"formula": "Ba2YbTaO6", "space_group": "Fm-3m", "property": "the electronic and static permittivities, Born charges and optical vibrations at Γ", "method": {"name": "the dielectric response, starting from the crystal as relaxed in r²SCAN+rVV10", "program": "our DFT code", "run_in": "PBEsol+U", "as_run": ["Perturbation theory here doesn't take r²SCAN+rVV10 with spin, so the crystal was relaxed again in PBEsol+U, with a U of 5.4 eV on Yb. Its cell is then 0.6% smaller, and its gap on the k-mesh is 2.05 eV."], "in_general": "Perturbation theory gives the electronic permittivity and Born charges, without dispersion corrections. Where it can't take the ground state's functional, the crystal is relaxed in another. Harmonic vibrations give the ions' part. Against measurements, r²SCAN's electronic permittivity was typically 5% off (HSE06's 2%), at worst 31% high or 66% low, and the top frequency 3%. Across 120 crystals, r²SCAN's static permittivity was typically 4% off below 20, and 21% above. Our DFT code gives the electrons' response and force constants. A repeat uses VASP. Our own scripts take slopes where VASP gives only forces or Berry phases, impose symmetry and sum rules, find the modes, and apply Gonze and Lee's formulas.", "caveats": ["In our tests on other crystals, without a U, PBEsol's electronic permittivity was typically 10% above measurement, and more at narrow gaps."]}, "notes": ["Our DFT code calculated the response to a field and the vibrations at Γ by perturbation theory in PBEsol+U, for the relaxed crystal, in its magnetic order and averaged over that order's domains."], "caution": "Some of these results are doubtful; see the notes after them.", "structure": {"cell": {"a": 8.372}, "sites": [["Ba", "8c", 0.25, 0.25, 0.25], ["Yb", "4a", 0, 0, 0], ["Ta", "4b", 0.5, 0.5, 0.5], ["O", "24e", 0.2623, 0, 0]], "relaxed_in": "r²SCAN+rVV10", "starting_structure": "a measured one from the Crystallography Open Database"}, "values": {"electronic_permittivity": 4.8, "static_permittivity": null, "refractive_index": 2.19, "birefringence": 0, "lowest_optical_vibration_at_Γ_in_cm⁻¹": -79, "highest_vibration_at_Γ_without_the_longitudinal_shift_in_cm⁻¹": 822, "highest_vibration_at_Γ_with_the_longitudinal_shift_in_cm⁻¹": 822}, "notes_on_the_results": {"notes": ["Perturbation theory here doesn't take r²SCAN+rVV10 with spin, so the crystal was relaxed again in PBEsol+U, with a U of 5.4 eV on Yb. Its cell is then 0.6% smaller, and its gap on the k-mesh is 2.05 eV. In our tests on other crystals, without a U, PBEsol's electronic permittivity was typically 10% above measurement, and more at narrow gaps.", "Electronic permittivity ε∞, with the ions held: 4.80. Well below the gap and above the vibrations, the mean gives a refractive index of 2.190.", "Born charges in e, as means over directions: Ba +2.79, Yb +4.66, Ta +6.76, O −2.83 (principal values −4.57, −1.96 and −1.96).", "The static permittivity is too unsure to count as a result. A vibration at Γ is imaginary, at 79i cm⁻¹, so in PBEsol+U the crystal would distort, unless zero-point motion or heat holds it. The ions' response holds only at a minimum. Moving the atoms along the vibration at 79i cm⁻¹ would lower the space group to I4/m, R-3 or C2/m, or further, depending on how its components are combined. As calculated, the static permittivity would be 50.3.", "Optical vibrations at Γ, without the longitudinal shift, in cm⁻¹: 79i (×3), 87* (×3), 93 (×3), 169* (×3), 179 (×3), 236* (×3), 368 (×3), 542* (×3), 584 (×2), 822. Those marked * are infrared-active. The lowest one's kinetic energy is 100% O, and the highest one's 100% O. With the field that a long polar wave brings, the polar vibrations reach 693 cm⁻¹ at most, so the highest frequency is still the 822 of one that isn't polar."], "on_the_method": {"caveats": ["The static permittivity is too unsure to count as a result. A vibration at Γ is imaginary, at 79i cm⁻¹, so in PBEsol+U the crystal would distort, unless zero-point motion or heat holds it."]}}, "run_times": {"this_calculation": ["Our DFT code, PBEsol+U single point, 4 runs (10 atoms, spin-polarised): from 11 s (50 k-points, light settings) to 16 s (4×4×4 k-mesh) on 4 vCPUs (Intel Xeon), summing to 51 s.", "Our DFT code, PBEsol+U search for the lowest filling of the orbitals, 2 runs (10 atoms, 16 k-points, spin-polarised, light settings): 6 to 22 s each on 4 vCPUs (Intel Xeon).", "Our DFT code, PBEsol+U relaxation (10 atoms, 4×4×4 k-mesh, spin-polarised, 8 steps): 53 s on 4 vCPUs (Intel Xeon).", "Our DFT code, PBEsol+U relaxation (10 atoms, 7×7×7 k-mesh, spin-polarised, 2 steps): 20 s on 16 vCPUs (AMD EPYC).", "Our DFT code, PBEsol+U single point with band energies, 2 runs (10 atoms, 7×7×7 k-mesh, spin-polarised): 44 s (bands at 24 k-points) and 62 s (bands at 61 k-points) on 4 vCPUs (Intel Xeon).", "Our DFT code, PBEsol+U DFPT Γ-point phonons, permittivity and Born charges with their ground state (10 atoms, 5×5×5 k-mesh, 6×6×6 k-mesh for the field's response in a reduced basis, spin-polarised): 89 s on 16 vCPUs (AMD EPYC).", "Together these used 45 vCPU-minutes."]}}